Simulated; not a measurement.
{"formula": "C5H9O4PS", "space_group": "Pna2_1", "property": "orbital make-up of the electronic states", "method": {"name": "r²SCAN+rVV10, with Löwdin's projections of the states", "program": "our DFT code", "known_error": "In our tests on 61 crystals, our DFT code and VASP agreed within 0.05 eV on a centre and 1 point on a share nine times in ten, but another choice of orbitals often changes a share by 10 to 60% of itself, and typically moves a centre by 0.1 eV, or by 0.3 for an early metal's d and 0.7 for a metal's p."}, "notes": ["Our DFT code projects the states on free atoms' orbitals, made orthogonal by Löwdin's method, and our own script averages over energy, so counts and shares are approximate.", "A shell's centre is the mean energy of the middle 80% of its filled states, over all its element's atoms, and its marks are the means around their 10% and 90% points. Its count includes its share of the bonds, so a formally empty shell has one too.", "Energies are from the valence-band top, and states are counted down to −12 eV. A shell may have gaps between its marks, so its centre is a mean and needn't be a level. Weight in a distant band can pull a mark far out, and the centre too.", "The shares of the highest filled and the lowest empty state are means over any states that are degenerate with them. Those within 0.3 eV can differ, since a flatter band nearby can outweigh that state.", "The remaining notes are on the crystal's structure and ground state.", "In a crystal of molecules, the gap in r²SCAN+rVV10 was typically 35 to 45% narrower than by G₀W₀ in our tests."], "caution": "Some of these results are doubtful; see the notes after them.", "values": {"filled_shells": {"C 2p": {"electrons_per_atom": 2.7, "centre_eV": -5.04, "lower_mark_eV": -8.5, "upper_mark_eV": -1.5}, "H 1s": {"electrons_per_atom": 0.7, "centre_eV": -5.11, "lower_mark_eV": -10.4, "upper_mark_eV": -1.3}, "P 3p": {"electrons_per_atom": 1.4, "centre_eV": -5.78, "lower_mark_eV": -10.9, "upper_mark_eV": -1.1}, "O 2p": {"electrons_per_atom": 4.7, "centre_eV": -3.97, "lower_mark_eV": -8.3, "upper_mark_eV": -0.8}, "S 3p": {"electrons_per_atom": 4.6, "centre_eV": -0.9, "lower_mark_eV": -3.8, "upper_mark_eV": -0.1}}, "shares_within_0.3_eV_of_the_valence_band_top_percent": {"S 3p": 74, "O 2p": 12, "C 2p": 5, "P 3p": 4, "H 1s": 1, "the rest": 4}, "shares_within_0.3_eV_of_the_conduction_band_bottom_percent": {"C 2p": 25, "H 1s": 13, "S 3p": 10, "P 3p": 8, "O 2p": 4, "the rest": 40}, "shares_of_the_highest_filled_state_percent": {"S 3p": 77, "O 2p": 11, "P 3p": 4, "C 2p": 4, "H 1s": 1, "the rest": 4}, "shares_of_the_lowest_empty_state_percent": {"H 1s": 24, "C 2p": 23, "S 3p": 6, "P 3p": 5, "O 2p": 3, "the rest": 39}}, "structure": {"cell": {"a": 11.239, "b": 9.426, "c": 7.029}, "sites": [["C", "4a", 0.0694, 0.1514, 0], ["C", "4a", 0.1139, 0.1807, 0.343], ["C", "4a", 0.1659, 0.1328, 0.1529], ["C", "4a", 0.2023, 0.9769, 0.1645], ["C", "4a", 0.2237, 0.7224, 0.6123], ["H", "4a", -0.0125, 0.1042, 0.056], ["H", "4a", 0.0383, 0.1154, 0.3849], ["H", "4a", 0.0531, 0.2645, 0.976], ["H", "4a", 0.0875, 0.2918, 0.3384], ["H", "4a", 0.1254, 0.9084, 0.1895], ["H", "4a", 0.1412, 0.1394, 0.7434], ["H", "4a", 0.1838, 0.6963, 0.475], ["H", "4a", 0.249, 0.9436, 0.0363], ["H", "4a", 0.244, 0.8352, 0.62], ["P", "4a", 0.1739, 0.5971, 0.927], ["O", "4a", 0.0964, 0.0791, 0.8288], ["O", "4a", 0.1318, 0.6951, 0.7568], ["O", "4a", 0.2044, 0.169, 0.4939], ["O", "4a", 0.2159, 0.455, 0.8251], ["S", "4a", 0.0622, 0.5715, 0.1281]], "relaxed_in": "r²SCAN+rVV10", "starting_structure": "a measured one from the Crystallography Open Database"}, "ground_state": {"method": "r²SCAN+rVV10", "program": "our DFT code", "energy_above_hull_meV_per_atom": 205, "magnetic_order": "none"}, "notes_on_the_results": {"notes": ["What a shell has below the lowest energy that is counted, as in the 2s bands of N, O and F, is left out, so its count can be short. That limit may run through a band here, so the marks and centres of H 1s and P 3p may depend on it.", "The rest of the states lies in shells that aren't named, such as most elements' outer s, or in no orbital, as between the atoms. At the conduction-band bottom it is so large that the named shells are a poor description.", "The remaining notes are on the crystal's structure and ground state.", "Its volume ends 7% smaller than in the measured structure from which it began. The calculation leaves out thermal and zero-point expansion."]}, "run_times": {"this_property": ["Our DFT code, r²SCAN+rVV10 single point with density of states (80 atoms, 36 k-points, 240-point k-mesh for the density of states): 7.0 min on 16 vCPUs (Intel Xeon)."]}}